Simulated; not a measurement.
{"material": "Hf0.5Zr0.5O2 with Gd on 6.25% of the cation sites and compensating vacancies on 1.56% of the O sites, as a (001) film at 0% biaxial strain", "wanted": "its permittivity, stiffness and piezoelectric constants", "series": ["Hf0.5Zr0.5O2 with 2 X on cation sites and 1 anion vacancy, in a cell of 32 formula units, as a (001) film at 0% strain: the element X changes", "Fluorite oxides with 2 Gd on cation sites and 1 anion vacancy, in a cell of 32 formula units, as a (001) film at 0% strain: the host changes", "Hf0.5Zr0.5O2 with 2n Gd on cation sites and n anion vacancies, in a cell of 32 formula units, as a (001) film at 0% strain: the number n changes", "Hf0.5Zr0.5O2 with 2 Gd on cation sites and 1 anion vacancy, in a cell of 32 formula units, as a (001) film: the strain changes"], "method": "Plane-wave PAW DFT in our DFT code, at 0 K, in a neutral periodic cell of 32 formula units, Hf15Zr15Gd2O63, with a smooth cutoff centred at 570 eV (510 in HSE06). Structures were searched with the learned potential PET-MAD, and relaxed on the forces of r²SCAN+rVV10. The cations are in one fixed quasi-random arrangement. Vacancies and guest anions are on the lowest sites that a search of each stress-free phase found. The search for the tetragonal phase leans against forms in which Hf and Zr lose their eighth bond, so such a form can lie lower. The film is a bulk cell with no surfaces, whose plane is held at this strain from the same composition's stress-free polar phase (positive is tensile). It can stretch and shear out of that plane. The other phases are clamped to that plane, each in the lowest of the orientations that fit it best. One that wasn't found may last in an orientation that fits less well. The 4f shell of Gd is held in the core. Values in r²SCAN, PBEsol and LDA are each relaxed again in that functional, on its own lattice. Gaps are between the last filled and the first empty level on four k-points that include Γ, after a search for lower electronic states, and HSE06's are on the r²SCAN+rVV10 structures. Optical permittivities and Born charges are by perturbation theory, on k-points that our DFT code refines. The ions' harmonic response, the stiffness and the Berry phases are by finite differences on the k-point (¼, ¼, ¼).", "definitions": "Permittivities are relative and at fixed strain, stiffnesses are at fixed field, and piezoelectric constants are the proper ones. All are those of one domain, with no part from moving walls, hopping defects or a change of phase. Axes 1, 2 and 3 are x, y and z, which lie along or near each cell's a, b and c. In the polar phase a is the long axis, and c points along the polarisation as counted from the fluorite structure. The tetragonal phase has a cell like the fluorite's, and its fourfold axis is that of its largest shift, which is usually a. d33f is along the normal of the film, with the plane across it clamped. A mean is a third of the trace. Stiffnesses are the slopes of the stress in the strained state, and C13 is that of σ3. The effective polar frequency is that at which one vibration with all the Born charges' strength would give the ions' part of the permittivity. The shifts are means along axis 3, for a field or a strain along it, and linearity is tested only there. Coordinations are Hoppe's effective ones.", "known_errors": ["Mean errors of r²SCAN+rVV10 against measurements at room temperature, with marks that were set beforehand: monoclinic and polar fluorites' static permittivity, 17% on 4 values (mark 25%); bulk yttria-stabilised zirconia's static permittivity, 21% on 4 values (mark 20%) and 44% on 1 change with doping, which misses; doped tetragonal and cubic films' static permittivity, 41% on 6 values (mark 25%), which misses; yttria-stabilised zirconia's optical permittivity, 9% on 1 value (mark 10%).", "For HfO2 and its alloys alone, the sizes were off by these amounts: static permittivity −31 to +145% (8 values).", "For ZrO2 and its alloys alone, the sizes were off by these amounts: static permittivity −11 to +27% (6 values); optical permittivity +9% (1 value).", "Laboratories differ by up to about half on these permittivities. Stiffnesses, piezoelectric constants, strained films and uncompensated vacancies weren't checked against measurements.", "Against denser k-meshes, in one or two doped cells, the semilocal permittivities, stiffnesses and e33 moved by 0.2% at most, and the shears' e by under 2%, but the one k-point splits tetragonal HfO2's two equal principal values by up to 6%.", "In 16 polar cells VASP, along our DFT code's patterns of shifts, differed on average by 2.9% in the ions' part of ε33, 3.7% in e33 and 0.6% in C33.", "In 3 doped hafnias, the standard deviation between two or three quasi-random arrangements was 0 to 2% in the monoclinic phase's mean static permittivity, 1 to 5% in the polar one's, 18 to 39% in the tetragonal one's and 7 to 43% in e33.", "In 5 doped zirconias, the standard deviation between two or three quasi-random arrangements was 0 to 1% in the monoclinic phase's mean static permittivity, 1 to 10% in the polar one's, 2 to 7% in the tetragonal one's and 3 to 32% in e33."], "doubts": ["Some of these results are doubtful; see the notes after them."], "phases": {"polar orthorhombic (Pca2₁)": {"mean_static_permittivity": {"r²SCAN+rVV10": 23.1, "r²SCAN": 23.8, "PBEsol": 24.4, "LDA": 23.0}, "static_permittivity_normal_to_the_film": {"r²SCAN+rVV10": 24.9, "r²SCAN": 25.6, "PBEsol": 25.8, "LDA": 24.4}, "static_permittivity_11_22_33": {"r²SCAN+rVV10": [20.0, 24.3, 24.9], "r²SCAN": [20.5, 25.3, 25.6], "PBEsol": [21.2, 26.1, 25.8], "LDA": [20.0, 24.6, 24.4]}, "mean_optical_permittivity": {"r²SCAN+rVV10": 4.84, "r²SCAN": 4.81, "PBEsol": 5.26, "LDA": 5.26}, "e33_C_per_m2": {"r²SCAN+rVV10": -1.51, "r²SCAN": -1.33, "PBEsol": -1.39, "LDA": -1.6}, "e31_C_per_m2": {"r²SCAN+rVV10": -1.37, "r²SCAN": -1.61, "PBEsol": -1.28, "LDA": -0.96}, "e32_C_per_m2": {"r²SCAN+rVV10": -1.63, "r²SCAN": -1.6, "PBEsol": -1.53, "LDA": -1.5}, "e15_C_per_m2": {"r²SCAN+rVV10": -0.2, "r²SCAN": -0.26, "PBEsol": -0.2, "LDA": -0.11}, "e24_C_per_m2": {"r²SCAN+rVV10": 0.65, "r²SCAN": 0.64, "PBEsol": 0.69, "LDA": 0.72}, "d33f_pm_per_V": {"r²SCAN+rVV10": -4.12, "r²SCAN": -3.58, "PBEsol": -3.91, "LDA": -4.35}, "C11_C22_C33_GPa": {"r²SCAN+rVV10": [371, 380, 374], "r²SCAN": [350, 380, 378], "PBEsol": [357, 367, 362], "LDA": [392, 385, 374]}, "C23_C13_C12_GPa": {"r²SCAN+rVV10": [125, 115, 148], "r²SCAN": [125, 107, 137], "PBEsol": [124, 115, 145], "LDA": [132, 132, 164]}, "C44_C55_C66_GPa": {"r²SCAN+rVV10": [87, 82, 117], "r²SCAN": [85, 76, 112], "PBEsol": [81, 76, 111], "LDA": [85, 84, 120]}, "gap_eV": {"r²SCAN+rVV10": 3.77, "r²SCAN": 3.84, "PBEsol": 3.37, "LDA": 3.33, "HSE06": 4.87}, "lattice_constants_A": {"r²SCAN+rVV10": [5.269, 5.058, 5.095], "r²SCAN": [5.284, 5.07, 5.11], "PBEsol": [5.259, 5.053, 5.088], "LDA": [5.213, 5.015, 5.045]}, "what_explains_them_in_r²SCAN+rVV10": {"angles_deg": [89.7, 90.0, 90.0], "volume_per_cation_site_A3": 33.94, "density_g_per_cm3": 8.206, "by_element": {"Gd": {"coordination": 6.4, "bond_A": 2.294, "bader_charge_e": 2.2, "mean_born_charge_e": 4.03, "shift_against_O_pm_per_MV_per_cm": 1.07, "shift_against_O_pm_per_percent_of_strain": -2.0}, "Hf": {"coordination": 6.7, "bond_A": 2.131, "bader_charge_e": 2.73, "mean_born_charge_e": 5.22, "shift_against_O_pm_per_MV_per_cm": 0.81, "shift_against_O_pm_per_percent_of_strain": -1.09}, "Zr": {"coordination": 6.6, "bond_A": 2.142, "bader_charge_e": 2.68, "mean_born_charge_e": 5.29, "shift_against_O_pm_per_MV_per_cm": 0.85, "shift_against_O_pm_per_percent_of_strain": -1.07}, "O": {"coordination": 3.4, "bond_A": 2.141, "bader_charge_e": -1.36, "mean_born_charge_e": -2.63}}, "mean_stress_in_the_plane_GPa": 0.0, "anions'_mean_polar_shift_A": 0.273, "vacancies'_and_guest_anions'_sites": [{"what": "anion vacancy", "bonded_sites": ["Gd", "Hf", "Zr"], "nearest_dopant_A": 2.0}], "effective_polar_frequency_per_cm": 301, "ions'_part_of_the_permittivity_33": {"linear": 20.1, "between fields of ±1 MV/cm": 20.1}, "with_the_ions_clamped": {"e33_C_per_m2": 0.6, "C33_GPa": 428}, "ions'_part_of_e33_C_per_m2": {"linear": -2.11, "between strains of ±0.5%": -2.11}}}, "tetragonal (P4₂/nmc)": {"orientation": "It has its fourfold axis in the film's plane.", "mean_static_permittivity": {"r²SCAN+rVV10": 38.0, "r²SCAN": 33.8, "PBEsol": 35.6, "LDA": 40.7}, "static_permittivity_normal_to_the_film": {"r²SCAN+rVV10": 44.6, "r²SCAN": 40.6, "PBEsol": 41.8, "LDA": 47.3}, "static_permittivity's_principal_values": {"r²SCAN+rVV10": [20.4, 44.6, 49.1], "r²SCAN": [20.7, 39.8, 40.8], "PBEsol": [21.9, 41.9, 43.0], "LDA": [21.5, 45.6, 55.1]}, "mean_optical_permittivity": {"r²SCAN+rVV10": 4.83, "r²SCAN": 4.8, "PBEsol": 5.25, "LDA": 5.29}, "gap_eV": {"r²SCAN+rVV10": 4.58, "r²SCAN": 4.61, "PBEsol": 4.1, "LDA": 4.11, "HSE06": 5.72}, "lattice_constants_A": {"r²SCAN+rVV10": [5.269, 5.058, 5.098], "r²SCAN": [5.284, 5.07, 5.118], "PBEsol": [5.259, 5.053, 5.094], "LDA": [5.213, 5.015, 5.04]}, "share_of_Hf_and_Zr_with_eight_bonds_of_those_that_vacancies_allow": {"r²SCAN+rVV10": 0.76, "r²SCAN": 0.57, "PBEsol": 0.69, "LDA": 0.88}, "what_explains_them_in_r²SCAN+rVV10": {"angles_deg": [89.5, 91.8, 90.0], "volume_per_cation_site_A3": 33.95, "density_g_per_cm3": 8.206, "by_element": {"Gd": {"coordination": 7.7, "bond_A": 2.35, "bader_charge_e": 2.22, "mean_born_charge_e": 4.03, "shift_against_O_pm_per_MV_per_cm": 1.36}, "Hf": {"coordination": 6.4, "bond_A": 2.127, "bader_charge_e": 2.73, "mean_born_charge_e": 5.23, "shift_against_O_pm_per_MV_per_cm": 1.71}, "Zr": {"coordination": 6.4, "bond_A": 2.144, "bader_charge_e": 2.69, "mean_born_charge_e": 5.34, "shift_against_O_pm_per_MV_per_cm": 1.67}, "O": {"coordination": 3.3, "bond_A": 2.145, "bader_charge_e": -1.36, "mean_born_charge_e": -2.65}}, "mean_stress_in_the_plane_GPa": 0.9, "anions'_mean_tetragonal_shift_along_a_b_c_A": [0.26, 0.0, 0.06], "vacancies'_and_guest_anions'_sites": [{"what": "anion vacancy", "bonded_sites": ["Hf", "Hf", "Hf", "Zr"], "nearest_dopant_A": 4.2}], "effective_polar_frequency_per_cm": 223, "ions'_part_of_the_permittivity_33": {"linear": 39.7, "between fields of ±1 MV/cm": 40.3}}}, "monoclinic (P2₁/c)": {"orientation": "It has its long axis (when stress-free) along the film's normal and its twofold axis in the film's plane.", "mean_static_permittivity": {"r²SCAN+rVV10": 18.2, "r²SCAN": 18.6, "PBEsol": 19.1, "LDA": 18.1}, "static_permittivity_normal_to_the_film": {"r²SCAN+rVV10": 15.6, "r²SCAN": 16.0, "PBEsol": 16.3, "LDA": 15.4}, "static_permittivity's_principal_values": {"r²SCAN+rVV10": [15.3, 19.4, 19.9], "r²SCAN": [15.7, 19.9, 20.3], "PBEsol": [16.0, 20.3, 20.9], "LDA": [15.1, 19.1, 20.0]}, "mean_optical_permittivity": {"r²SCAN+rVV10": 4.68, "r²SCAN": 4.65, "PBEsol": 5.07, "LDA": 5.08}, "gap_eV": {"r²SCAN+rVV10": 4.24, "r²SCAN": 4.3, "PBEsol": 3.79, "LDA": 3.73, "HSE06": 5.36}, "lattice_constants_A": {"r²SCAN+rVV10": [5.269, 5.058, 5.301], "r²SCAN": [5.284, 5.07, 5.329], "PBEsol": [5.259, 5.053, 5.307], "LDA": [5.213, 5.015, 5.257]}, "what_explains_them_in_r²SCAN+rVV10": {"angles_deg": [98.4, 90.1, 90.0], "volume_per_cation_site_A3": 34.93, "density_g_per_cm3": 7.974, "by_element": {"Gd": {"coordination": 6.8, "bond_A": 2.291, "bader_charge_e": 2.2, "mean_born_charge_e": 3.95, "shift_against_O_pm_per_MV_per_cm": 0.44}, "Hf": {"coordination": 6.6, "bond_A": 2.122, "bader_charge_e": 2.72, "mean_born_charge_e": 5.14, "shift_against_O_pm_per_MV_per_cm": 0.44}, "Zr": {"coordination": 6.6, "bond_A": 2.136, "bader_charge_e": 2.68, "mean_born_charge_e": 5.23, "shift_against_O_pm_per_MV_per_cm": 0.46}, "O": {"coordination": 3.4, "bond_A": 2.135, "bader_charge_e": -1.35, "mean_born_charge_e": -2.59}}, "mean_stress_in_the_plane_GPa": -1.2, "vacancies'_and_guest_anions'_sites": [{"what": "anion vacancy", "bonded_sites": ["Hf", "Hf", "Zr"], "nearest_dopant_A": 3.5}], "effective_polar_frequency_per_cm": 345, "ions'_part_of_the_permittivity_33": {"linear": 11.1, "between fields of ±1 MV/cm": 11.1}}}}, "r²SCAN+rVV10_structure_of_the_polar_phase": {"cell_A": [[10.537, 0.0, 0.0], [0.0, 10.116, 0.0], [-0.002, 0.062, 10.19]], "fractional_positions": {"Gd": "0.9897 0.9959 0.9968; 0.7622 0.4911 0.7439", "Hf": "0.9846 0.9901 0.5010; 0.0195 0.7583 0.2498; 0.9846 0.4903 0.4964; 0.0148 0.2588 0.7495; 0.7357 0.7594 0.4968; 0.7340 0.2556 0.4983; 0.4985 0.7632 0.7410; 0.5146 0.7585 0.2485; 0.4858 0.4898 0.0039; 0.4868 0.4877 0.5038; 0.5155 0.2553 0.7516; 0.2665 0.9910 0.2483; 0.2357 0.7563 0.9997; 0.2329 0.7579 0.4974; 0.2333 0.2619 0.0040", "Zr": "0.0180 0.7548 0.7479; 0.9864 0.4905 0.0000; 0.0175 0.2602 0.2514; 0.7646 0.9875 0.7455; 0.7675 0.9943 0.2555; 0.7398 0.7675 0.0183; 0.7658 0.4917 0.2504; 0.7344 0.2583 0.0021; 0.4840 0.9922 0.9974; 0.4838 0.9934 0.4973; 0.5152 0.2588 0.2507; 0.2595 0.9926 0.7501; 0.2673 0.4879 0.7501; 0.2681 0.4925 0.2526; 0.2337 0.2566 0.5002", "O": "0.8563 0.8450 0.8706; 0.8834 0.8510 0.6230; 0.8694 0.8546 0.3775; 0.8792 0.8498 0.1339; 0.9377 0.5919 0.8217; 0.8249 0.5932 0.5521; 0.9379 0.5872 0.3115; 0.8116 0.5867 0.0572; 0.8731 0.3429 0.8775; 0.8847 0.3517 0.6207; 0.8652 0.3558 0.3755; 0.8841 0.3600 0.1274; 0.9288 0.0866 0.7973; 0.8123 0.0827 0.5604; 0.9357 0.0901 0.3220; 0.8099 0.0946 0.0801; 0.6137 0.8592 0.8737; 0.6287 0.8876 0.6243; 0.6146 0.8903 0.3756; 0.6318 0.8998 0.1277; 0.5849 0.6440 0.5960; 0.6853 0.6631 0.3183; 0.5715 0.6568 0.0733; 0.6113 0.3873 0.8785; 0.6273 0.3793 0.6195; 0.6177 0.3958 0.3750; 0.6331 0.3935 0.1263; 0.6767 0.1475 0.8272; 0.5674 0.1524 0.5744; 0.6807 0.1598 0.3238; 0.5616 0.1601 0.0712; 0.3625 0.8553 0.8714; 0.3787 0.8561 0.6190; 0.3646 0.8543 0.3707; 0.3873 0.8553 0.1212; 0.4508 0.5908 0.8259; 0.3278 0.5959 0.5756; 0.4374 0.5929 0.3277; 0.3221 0.5919 0.0731; 0.3667 0.3552 0.8756; 0.3845 0.3540 0.6261; 0.3691 0.3574 0.3778; 0.3828 0.3554 0.1262; 0.4315 0.0858 0.8170; 0.3160 0.0901 0.5704; 0.4332 0.0894 0.3193; 0.3162 0.0885 0.0683; 0.1213 0.8823 0.8676; 0.1332 0.8929 0.6200; 0.1163 0.8944 0.3744; 0.1426 0.8860 0.1288; 0.1908 0.6531 0.8222; 0.0733 0.6547 0.5692; 0.1849 0.6589 0.3224; 0.0666 0.6615 0.0690; 0.1186 0.3918 0.8758; 0.1343 0.3932 0.6262; 0.1182 0.3943 0.3760; 0.1372 0.4024 0.1264; 0.1772 0.1549 0.8288; 0.0669 0.1584 0.5699; 0.1864 0.1588 0.3210; 0.0720 0.1744 0.0782"}}, "notes_on_the_results": {"doubts": ["In r²SCAN+rVV10, r²SCAN and PBEsol the tetragonal cell has distorted with the cell's own period, and only 57 to 76% of the Hf and Zr that could have eight bonds keep them. That can halve its permittivity."]}, "run_times": ["one phase's search with PET-MAD, and its r²SCAN+rVV10 relaxations in our DFT code, 3 runs (95 atoms): 1,037 to 1,419 s each on 4 vCPUs (AMD EPYC).", "one phase's search with PET-MAD, and its r²SCAN+rVV10 relaxations in our DFT code, 3 runs (95 atoms): 1,572 to 1,652 s each on 8 vCPUs (AMD EPYC).", "one phase's r²SCAN+rVV10 relaxations in our DFT code as a clamped film, with starts and steps from PET-MAD, 3 runs (95 atoms): 229 to 720 s each on 8 vCPUs (AMD EPYC, Intel Xeon).", "r²SCAN+rVV10 relaxations and responses to fields and strains, for 3 phases, in our DFT code (95 atoms): 6,697 s on 16 vCPUs (AMD EPYC 9755).", "the phases relaxed again in r²SCAN, in our DFT code, with steps from PET-MAD (95 atoms): 240 s on 8 vCPUs (Intel Xeon).", "r²SCAN relaxations and responses to fields and strains, for 3 phases, in our DFT code (95 atoms): 4,454 s on 16 vCPUs (Intel Xeon).", "the phases relaxed again in PBEsol, in our DFT code, with steps from PET-MAD (95 atoms): 362 s on 8 vCPUs (Intel Xeon).", "PBEsol relaxations and responses to fields and strains, for 3 phases, in our DFT code (95 atoms): 1,336 s on 16 vCPUs (AMD EPYC).", "the phases relaxed again in LDA, in our DFT code, with steps from PET-MAD (95 atoms): 161 s on 8 vCPUs (AMD EPYC).", "LDA relaxations and responses to fields and strains, for 3 phases, in our DFT code (95 atoms): 2,471 s on 16 vCPUs (AMD EPYC 9755).", "HSE06 single points in our DFT code, with a search for lower electronic states (95 atoms): 1,406 s on 16 vCPUs (Intel Xeon)."]}